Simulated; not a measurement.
{"formula": "MgGa2TiO6", "space_group": "R3", "property": "effective masses", "method": {"name": "r²SCAN without spin–orbit coupling or phonons, as the bare bands' conductivity masses, averaged over each edge's carriers at 300 K", "program": "The DFT code and BoltzTraP2 26.3.1"}, "notes": ["A carrier's mass is the harmonic mean over directions.", "The distance to the next band is the least at one k-point, among the states within 0.1 eV of the edge.", "Coordinates of k are in the reciprocal axes of the conventional cell.", "The remaining notes are on the crystal's structure and ground state.", "In a wide-gap oxide of Ti, V, Nb, Ta, Mo or W, the gap in r²SCAN is typically 0 to 15% below the measured edge of absorption, by our tests."], "caution": "Some of these results are doubtful; see the notes after them.", "values": {"electron_mass_mₑ": 4.5, "electron_masses_by_direction_mₑ": {"in the ab plane": 3.3, "along c": 16}, "electron_density_of_states_mass_mₑ": 12, "effective_density_of_conduction_states_at_300_K_per_cm3": 1e+21, "conduction_bottom_at": "zone-boundary point k = (0.5, 0, 0.5)", "distance_to_the_next_conduction_band_eV": 0.07, "hole_mass_mₑ": 3.8, "hole_masses_by_direction_mₑ": {"in the ab plane": 3.1, "along c": 6.9}, "hole_density_of_states_mass_mₑ": 5.4, "effective_density_of_valence_states_at_300_K_per_cm3": 3.1e+20, "valence_top_at": "near k = (0, 0, 0.63)", "distance_to_the_next_valence_band_eV": 0.0}, "structure": {"cell": {"a": 5.025, "c": 13.615}, "sites": [["Mg", "3a", 0, 0, 0], ["Ga", "3a", 0, 0, 0.2144], ["Ga", "3a", 0, 0, 0.7078], ["Ti", "3a", 0, 0, 0.5004], ["O", "9b", 0.002, 0.315, 0.1079], ["O", "9b", 0.0445, 0.6803, 0.2713]], "relaxed_in": "r²SCAN", "starting_structure": "a calculated one from the Alexandria database"}, "ground_state": {"method": "r²SCAN", "program": "dft", "energy_above_hull_meV_per_atom": 55, "magnetic_order": "none"}, "notes_on_the_results": {"on_the_method": {"known_error": "We have no test on bands as narrow as its electrons' and holes', whose masses depend strongly on the functional, and whose real carriers often hop as small polarons."}}, "run_times": {"this_property": ["r²SCAN single point with band energies, 3 runs (10 atoms, 98 k-points): from 6 s (bands at 1 k-point) to 14 s (bands at 123 k-points) on 4 vCPUs (AMD EPYC), summing to 32 s.", "r²SCAN single point with band energies, 3 runs (10 atoms, 98 k-points): from 12 s (bands at 305 k-points) to 18 s (bands at 320 k-points) on 16 vCPUs (AMD EPYC), summing to 42 s.", "BoltzTraP2, band interpolation and Boltzmann transport (10 atoms, 6 bands, 478 irreducible k-points): 15 s on 4 vCPUs (Intel Xeon).", "Together these used 14 vCPU-minutes."]}}